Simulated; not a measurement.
{"formula": "CaScBi", "space_group": "P4/nmm", "property": "magnetic ground state among collinear orders", "method": {"name": "r²SCAN+rVV10", "program": "dft", "known_error": "On metals with no moment on V to Ni or in an f shell in our tests, it told rightly whether a magnet has a net moment or is an antiferromagnet in 4 of 7, gave moments to 7 of 18 that have no magnetic order, and made weak magnets' moments several times too large. Its competing phases and elements may have used any of our builds. Put on one zero, their energies agreed within 0.13 meV per atom in nine of ten, but about one magnetic run in fifty ended in another state."}, "notes": ["The moments are spins alone, and a site's is that within a sphere whose radius is about 0.4 of its atom's shortest bond.", "The values with spin–orbit coupling rest on a further run, with no atom moved and the spins started along c. All the others leave it out.", "r²SCAN+rVV10 can give a metal moments that are too large, or that the real one lacks, and can choose the wrong order."], "caution": "Some of these results are doubtful; see the notes after them.", "structure": {"origin_choice": 2, "cell": {"a": 4.511, "c": 8.365}, "sites": [["Ca", "2c", 0.25, 0.25, 0.3446], ["Sc", "2a", 0.75, 0.25, 0], ["Bi", "2c", 0.25, 0.25, 0.7404]], "relaxed_in": "r²SCAN+rVV10", "starting_structure": "a calculated one from the Alexandria database"}, "values": {"magnetic_order": "antiferromagnetic", "kind_of_order_is_decided_in_this_method": true, "net_moment_μB_per_formula_unit": 0.0, "site_moments_μB": {"Ca": [0.1, -0.1, 0.0], "Sc": [0.65, -0.65]}, "with_spin_orbit": {"sizes_of_spin_moments_μB": {"Sc": 0.67}}, "without_it_on_the_same_k_points": {"sizes_of_spin_moments_μB": {"Sc": 0.68}}, "list_of_orders": [{"order": "the ground state's order (spins opposed in none of the Sc–Sc pairs at 3.20 Å and half at 8.35 Å)", "energy_meV_per_magnetic_atom": -2.0}, {"order": "spins opposed in none of the Sc–Sc pairs at 3.20 Å and all at 8.35 Å", "energy_meV_per_magnetic_atom": -0.4}, {"order": "parallel spins", "energy_meV_per_magnetic_atom": 0}, {"order": "spins opposed in half of the Sc–Sc pairs at 3.20 Å and none at 8.35 Å (0.4 μB on Sc)", "energy_meV_per_magnetic_atom": 12.1}]}, "ground_state": {"method": "r²SCAN+rVV10", "program": "dft", "energy_above_hull_meV_per_atom": 38}, "notes_on_the_results": {"notes": ["By their coarse meshes of k-points, the list's energies can be several meV off.", "The crystal lies 38 meV per atom above another structure of this formula, one from Alexandria in space group I4/mmm.", "Spins are parallel out to 7.13 Å, and opposed in half of the Sc–Sc pairs at 8.37 Å and in half at 8.95 Å. The spins form (001) layers 8.4 Å apart, two up and two down.", "This is the lowest state found from 11 collinear starts. The list's distances and energies, per Sc, are from rougher runs with fewer k-points, on the structure relaxed from parallel spins. With the two compared states relaxed and with the full k-points, this state lies 4.4 meV per Sc below parallel spins. The list leaves out further states, from +12.5 up.", "In its magnetic order, a distortion shifts atoms by up to 0.03 Å, which is averaged out in the structure that is given."]}}